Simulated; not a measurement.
{"formula": "CuMg2InS4", "space_group": "I-42m", "property": "self-trapping of a carrier as a small polaron", "of": {"carrier": "electron"}, "method": {"name": "r²SCAN supercell at one k-point, searched from several distortions in PBEsol, with the carrier's self-interaction avoided by taking its energy from an orbital of the distorted, neutral cell and its forces from a run with a twentieth of it, and corrected for the cell's size", "program": "VASP 6.6.1, with our DFT code for the permittivities, and pydefect 0.10.1 for the correction", "known_error": "In 34 cases in oxides and halides, of which only three were free holes, it agreed with measurement on whether a carrier traps itself."}, "notes": ["The supercell has 48 atoms, and its images lie 10.5 Å apart. In that cell, at one mean-value k-point, away from Γ, VASP relaxed one starting distortion with PBEsol, and then with r²SCAN the lowest that stayed localised. In r²SCAN, at that k-point, the undistorted cell's lowest empty orbital is 54% on S, 32% on In and 11% on Cu, counting only what lies within spheres about the atoms, which would miss much of it if it is s-like. The electron's level is the energy of the lowest empty orbital of the distorted, neutral cell.", "A starting distortion around a single atom was calculated for In, and for no other element.", "The remaining notes are on the crystal's structure and ground state.", "r²SCAN puts Cu's and Ag's filled d levels too high, so such a compound's gap is typically 0.6 to 1.1 eV too narrow, and can close."], "structure": {"cell": {"a": 5.609, "c": 11.159}, "sites": [["Cu", "2a", 0, 0, 0], ["Mg", "4d", 0, 0.5, 0.25], ["In", "2b", 0, 0, 0.5], ["S", "8i", 0.2385, 0.2385, 0.1223]], "relaxed_in": "r²SCAN", "starting_structure": "a calculated one, made by putting other elements into a structure from the Materials Project or the Crystallography Open Database and relaxing it with the learned potential PET-OMat"}, "values": {"trapping_energy_eV": 0.0}, "ground_state": {"method": "r²SCAN", "program": "our DFT code", "energy_above_hull_meV_per_atom": 28, "magnetic_order": "none"}, "notes_on_the_results": {"notes": ["A localised electron is only metastable, and costs 0.43 eV more than a free one at the conduction-band bottom. So the trapping energy is given as 0. Its level lies 0.18 eV below that edge, and the distortion costs 0.61 eV.", "36% of its orbital is on one In, with 44% in all on four S nearby. The In's 4 bonds to S, of 2.49 Å, lengthen by 0.17 Å.", "These energies already include pydefect's correction for the cell's small size, mostly for the ions' polarisation beyond it. It lowers the electron's energy by 0.10 eV and deepens its level by 0.21 eV, but those parts depend on the supercell, and only the totals belong to the crystal. The correction uses a high-frequency permittivity of 5.1 to 5.6 by axis, and a static permittivity of 7.9 to 8.0 by axis."]}, "run_times": {"this_property": ["Our DFT code, r²SCAN single point (8 atoms, 75 k-points): 8 s on 4 vCPUs (AMD EPYC).", "Our DFT code, r²SCAN DFPT Γ-point phonons, permittivity and Born charges with their ground state (8 atoms, 5×5×5 k-mesh, further k-points of its own for the field's response): 29 s on 16 vCPUs (AMD EPYC).", "pydefect, finite-size charge corrections, 2 runs: 2 to 3 s each on 4 vCPUs (Intel Xeon)."]}}